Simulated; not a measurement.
{"formula": "NiSO4", "space_group": "Cmcm", "property": "relaxed structure and ground state", "method": {"name": "PBE", "program": "VASP 6.6.1", "in_general": "The crystal is relaxed with density functional theory in VASP, a plane-wave PAW code, using PBE, a GGA functional, with spin. DFT starts from a learned potential's guess (PET-MAD or PET-OMat) where that lies near the starting structure, and from the starting structure too where the guess goes far. A few collinear magnetic orders are tried wherever a moment survives, and the relaxation keeps the starting symmetry unless such an order lowers it. All this is at 0 K, for perfectly ordered crystals, without zero-point energy, spin–orbit coupling, a Hubbard U or long-range dispersion forces. VASP gives the energies, forces and stresses, and our own optimiser moves the atoms and the cell, with the stress corrected for the finite cutoff."}, "caution": "Some of these results are doubtful; see the notes after them.", "structure": {"cell": {"a": 5.199, "b": 7.97, "c": 6.437}, "sites": [["Ni", "4a", 0, 0, 0], ["S", "4c", 0, 0.3482, 0.25], ["O", "8f", 0, 0.2491, 0.0576], ["O", "8g", 0.2369, 0.4615, 0.25]], "relaxed_in": "PBE", "starting_structure": "a measured one from the Crystallography Open Database", "before_relaxation": {"space_group": "Cmcm", "cell": {"a": 5.155, "b": 7.842, "c": 6.338}, "sites": [["Ni", "4a", 0, 0, 0], ["S", "4c", 0, 0.36, 0.25], ["O", "8f", 0, 0.25, 0.05], ["O", "8g", 0.25, 0.48, 0.25]]}}, "values": {"volume_Å3_per_atom": 11.11, "density_g_per_cm3": 3.85, "formation_energy_eV_per_atom": -1.096, "band_gap_eV": 1.23, "least_direct_gap_eV": 1.41, "magnetic_order": "antiferromagnetic", "net_spin_moment_μB_per_formula_unit": 0.0, "largest_atomic_spin_moment_μB": 1.58}, "measured": ["Measured at an unlisted temperature: a = 5.155 Å, b = 7.842 Å and c = 6.338 Å (Dimaras, Acta Crystallographica 10, 313, 1957; COD 2310561). The relaxed volume is 4.1% larger. In the measured cell, the relaxed fractional coordinates put every atom within 0.16 Å of its measured place. One S atom's 4 nearest O in the measured crystal lie at a mean of 1.56 Å, and in the relaxed one the same atoms lie at a mean of 1.50 Å. Either the calculation or the measurement may be at fault, since published coordinates are often much less sure than the cell."], "notes_on_the_results": {"notes": ["Relaxed NiSO₄: space group Cmcm, 12 atoms in the primitive cell, 11.11 Å³ per atom, 3.85 g/cm³", "Neighbours: Ni has 6 O (2 at 2.02 and 4 at 2.13 Å) [NiO₆ octahedron, angles 80 to 100°]. S has 4 O (2 at 1.47 and 2 at 1.53 Å). O1 has 1 S at 1.47 Å and 1 Ni at 2.02 Å (S–O–Ni 133°). O2 has 1 S at 1.53 Å and 2 Ni at 2.13 Å. The shortest Ni–Ni distance is 3.22 Å.", "DFT ends in this structure both from the starting structure and from a learned potential's guess.", "Formation energy: −1.096 eV per atom, from ferromagnetic fcc Ni (space group Fm-3m), orthorhombic S₈ (space group Fddd) and O₂ molecules.", "Magnetism: antiferromagnetic, with no net moment. Spins are opposed in all of the Ni–Ni pairs at 3.22 Å. The spins form alternating (001) layers, 3.2 Å apart. The moments within atomic spheres, whose radii are about 0.4 of each atom's shortest bond and so grow with it, are Ni ±1.58 μB.", "This is the lowest state found from ten collinear starts. On the structure relaxed from parallel spins, rougher runs with fewer k-points give the states these energies in meV per Ni, by the share of Ni–Ni pairs that are opposed: none at 3.21 Å and all at 4.76 Å, −34; this order (all at 3.21 Å and none at 4.76 Å), −32; all at 3.21 Å and half at 4.76 Å, −29; half at 3.21 Å and half at 4.76 Å, −25; parallel, 0. With each relaxed and with the full k-points, this state lies 32 meV per Ni below parallel spins. The order that is lowest in the list has no final run to set against this one, so the pattern of the opposed spins is in doubt. The list leaves out further states, from −25 up.", "Band gap (PBE): 1.23 eV, indirect, from the zone-boundary point k = (0, 1, 0) to the zone-boundary point k = (0.5, 0.5, 0.5). The least direct gap is 1.41 eV, at the zone-boundary point k = (0.5, 0.5, 0.5). Here k is in the reciprocal axes of the conventional cell."], "on_the_method": {"caveats": ["The order that is lowest in the list has no final run to set against this one, so the pattern of the opposed spins is in doubt."]}}, "run_times": {"this_calculation": ["VASP, PBE single point, 13 runs (12 atoms): from 18 s (60 k-points, light settings) to 1.8 min (192 k-points, spin-polarised) on 16 vCPUs, summing to 13 min.", "VASP, PBE single point, 7 runs (24 atoms, spin-polarised, light settings): from 63 s (36 k-points) to 2.8 min (64 k-points) on 32 vCPUs, summing to 12 min.", "The learned potential PET-OMat, finite-difference Hessian to precondition DFT's relaxation, 3 runs (12 atoms): 8 to 10 s each on 4 vCPUs (AMD EPYC), summing to 28 s.", "VASP, PBE relaxation, 3 runs (12 atoms, spin-polarised): from 46 s (45 k-points, 2 steps) to 3.8 min (48 k-points, 5 steps) on 16 vCPUs, summing to 6.5 min.", "VASP, PBE single point with band energies (12 atoms, 144 k-points, bands at 154 k-points, spin-polarised): 4.5 min on 16 vCPUs (AMD EPYC).", "Together these used 13 vCPU-hours."]}}